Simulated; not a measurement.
{"material": "amorphous SiO₂/largely crystalline HfO₂ with an oxide layer of 75% Ce and 25% Ta", "family": "dipole layers between amorphous silica and largely crystalline hafnia", "design": {"dopant": "Ce", "codopant": "Ta", "share": 25}, "added_cations_1e14_per_cm2": {"Ce": 5.44, "Ta": 1.81}, "method": "Learned potentials made this structure. NEP89 quenched the two films, and PET-MAD relaxed them, and then, with every mass set to 25 u, melted the middle of the stack at 5000 K, held it at 3200 K for 4.5 ps, cooled it to 1400 K in 9 ps and then to 100 K, and relaxed it. r²SCAN at 500 eV (PAW, Γ point, dipole correction) then relaxed it for up to 12 steps, towards 0.12 eV/Å. Atoms tagged 0 stayed where the potentials put them, and those tagged 2 moved as one body. The undoped stacks' and crystalline oxides' values were calculated beforehand in the DFT code, with the same PAW files. A threshold shift is the vacuum step of a blank, which is the same stack with a layer of HfO₂, less this stack's.", "check_against_measurements": "This method missed its check: for six elements, differences between mean shifts were 0.32 V off, where 0.25 was allowed and predicting no change gives 0.44. That supports a large change's direction, and not its size. The other quantities are unchecked. No measured shift was compared for Ce.", "limits": "There is no silicon channel, gate metal or fixed charge, and the layer was put at the interface by hand. The potentials have no explicit long-range electrostatics. PET-MAD's energies favour large dipoles more than r²SCAN's do, so it probably exaggerates differences between layers. The slab's free faces can set its gap. The melt's height is fixed by an assumed volume for each oxide, which the added thickness mostly repeats.", "note": "This is one small glass. Its step scatters from glass to glass by 0.6 to 1.2 V, depending on the layer, so only the mean of many is a prediction. A state's shares are as the DFT code divides it among the atoms, and another division would give other shares.", "zero_of_the_shifts": "The blank only adds HfO₂ to HfO₂, which should shift nothing, yet its vacuum step lies 0.26 ± 0.05 V from that of the stack with no layer, for an unknown cause. So the zero of these shifts is unsure by about that much, and those from the blank were mostly more negative than the measured ones.", "threshold_shift_of_all_cells_V": {"mean": -0.373, "standard_error": 0.055, "cells": 120, "mean_from_the_stack_with_no_layer": -0.098}, "r2SCAN": {"vacuum_step_hafnia_less_silica_eV": -1.107, "slab_gap_eV": 1.514, "highest_filled_state_shares": {"O": 0.95, "Si": 0.0, "Hf": 0.05, "Ce": 0.0, "Ta": 0.0}, "lowest_empty_state_shares": {"O": 0.03, "Si": 0.0, "Hf": 0.0, "Ce": 0.97, "Ta": 0.0}, "threshold_shift_V": 0.004, "largest_force_left_eV_per_angstrom": 0.091, "dopants": {"Ce": {"effective_coordination_number": 5.15, "oxygen_bond_angstrom": 2.232, "share_of_its_oxygens_on_Si": 0.36, "share_of_its_oxygens_on_Hf": 0.36}, "Ta": {"effective_coordination_number": 6.49, "oxygen_bond_angstrom": 2.029, "share_of_its_oxygens_on_Si": 0.07, "share_of_its_oxygens_on_Hf": 0.71}}, "Si_O_Si_bridges": 43, "oxygens_on_one_Si": 10, "O_O_bonds": 0}, "structure_from_the_learned_potentials": {"cell_angstrom": [10.5, 10.5, 29.0], "elements": "O Si O Si O O Si Si O Si O Si O O O O Si O O O O Si Si O O O Si O O O O O Si O O O O Si O O O O Si O O Si Si Si O O O Si O O Si O O O O O O Si Si O O O O O Si Si Si Si O O O O O Hf O Hf O Hf O O O O Hf O O O Hf O O O Hf Hf O O O O O Hf O O O Hf O O O O O Hf Hf Hf Hf Hf Hf O O Hf O O O O Hf Hf O Hf O O Hf O Hf O O O O Hf Hf Hf O O O O O O Ce Ce O O O O O O O O Ta O O Ce Ce O O Ce O Ta O O Ce", "tags": "1100011110000011101010000110011010101000100101000000110010011111111111001212111211112212122112111112212212221221121221222122121222221111221212111111111111111111111111111", "positions_angstrom": [[9.18, 2.976, 20.037], [6.452, 3.723, 10.602], [5.775, 4.204, 5.273], [0.482, 7.724, 5.916], [7.397, 4.171, 7.283], [2.827, 3.382, 9.521], [5.712, 10.266, 10.788], [4.418, 7.677, 11.509], [0.634, 1.57, 11.622], [7.151, 4.893, 5.836], [1.87, 5.605, 8.152], [2.647, 4.184, 8.162], [4.549, 8.046, 6.174], [10.038, 4.964, 7.148], [6.805, 2.63, 9.41], [7.037, 5.054, 9.88], [6.433, 6.483, 9.504], [0.224, 9.252, 5.372], [7.615, 7.594, 9.371], [6.677, 8.81, 7.287], [4.865, 3.811, 11.052], [1.114, 0.074, 5.825], [10.056, 5.0, 5.517], [2.691, 8.866, 8.078], [0.391, 0.531, 7.193], [2.063, 4.55, 11.552], [3.26, 3.436, 11.057], [0.072, 7.45, 7.492], [1.223, 1.496, 5.044], [0.024, 5.813, 9.766], [7.825, 9.001, 13.752], [8.544, 4.627, 5.012], [3.094, 9.402, 9.574], [0.797, 4.043, 5.036], [4.97, 8.171, 16.823], [3.434, 2.932, 5.328], [6.992, 10.064, 9.789], [5.918, 7.465, 6.805], [4.088, 4.281, 7.427], [10.306, 6.548, 5.034], [3.882, 7.025, 12.852], [8.363, 1.619, 7.378], [0.286, 5.98, 8.172], [8.669, 1.68, 11.923], [2.669, 10.062, 5.878], [8.828, 3.218, 12.395], [9.507, 0.617, 8.0], [7.537, 9.067, 8.633], [5.611, 6.534, 8.098], [2.092, 7.518, 5.864], [8.942, 9.605, 8.105], [4.738, 3.371, 6.23], [5.919, 0.849, 11.934], [9.723, 1.081, 9.53], [7.131, 2.637, 7.768], [1.788, 3.089, 7.29], [0.466, 6.326, 12.38], [5.706, 2.26, 7.001], [6.842, 6.506, 5.868], [9.848, 4.046, 11.44], [4.508, 10.217, 9.664], [9.784, 0.812, 11.128], [4.609, 6.63, 16.489], [5.385, 6.692, 10.699], [9.306, 3.432, 13.918], [3.202, 8.083, 10.514], [5.361, 8.98, 11.813], [2.056, 10.423, 10.274], [2.021, 0.77, 11.686], [0.453, 5.205, 11.232], [1.808, 2.898, 5.652], [3.081, 8.616, 6.512], [2.103, 6.546, 18.211], [1.96, 9.028, 23.984], [8.431, 0.99, 18.007], [5.46, 9.025, 23.98], [1.218, 7.544, 14.606], [0.395, 6.722, 19.848], [10.394, 8.382, 18.962], [3.711, 2.628, 23.546], [0.276, 3.044, 17.842], [3.747, 1.528, 19.778], [5.73, 3.333, 16.6], [8.577, 3.281, 16.551], [3.713, 4.098, 22.155], [7.213, 4.096, 22.164], [5.481, 4.082, 18.6], [1.969, 6.584, 23.928], [2.151, 7.993, 20.244], [0.21, 4.1, 22.167], [7.21, 2.623, 23.55], [8.952, 5.871, 20.249], [5.586, 0.125, 20.308], [8.96, 6.584, 23.935], [3.663, 6.714, 19.782], [0.067, 1.504, 19.765], [4.498, 5.827, 17.943], [3.144, 6.471, 15.788], [1.997, 5.29, 20.312], [1.964, 3.776, 23.976], [7.215, 1.371, 21.964], [5.589, 9.497, 18.178], [3.719, 6.626, 21.97], [0.203, 1.374, 21.969], [3.618, 10.331, 18.477], [5.463, 5.215, 22.452], [0.208, 9.346, 22.17], [7.214, 6.624, 21.973], [3.6, 3.21, 18.326], [3.709, 9.346, 22.163], [8.959, 3.775, 23.984], [8.9, 4.222, 18.518], [1.813, 4.104, 18.587], [3.712, 7.877, 23.556], [1.802, 9.418, 18.813], [0.21, 7.879, 23.563], [8.961, 5.216, 22.46], [5.182, 7.991, 19.623], [5.462, 1.332, 23.916], [7.211, 7.876, 23.56], [3.71, 1.371, 21.964], [8.928, 0.307, 20.386], [7.213, 9.343, 22.165], [5.462, 6.582, 23.929], [10.408, 3.277, 15.634], [0.209, 2.628, 23.554], [6.987, 10.267, 16.355], [5.462, 10.46, 22.447], [0.213, 6.626, 21.978], [8.959, 9.027, 23.988], [1.959, 10.463, 22.453], [5.458, 3.774, 23.976], [7.047, 6.863, 19.786], [1.776, 8.772, 16.833], [7.213, 5.491, 18.374], [0.008, 5.496, 18.229], [1.959, 1.336, 23.92], [8.959, 10.463, 22.453], [7.186, 1.428, 19.869], [1.964, 5.216, 22.454], [1.822, 2.65, 19.949], [8.957, 1.333, 23.927], [1.883, 0.248, 20.365], [5.407, 5.485, 20.302], [5.817, 1.08, 18.102], [7.247, 3.721, 12.083], [5.827, 4.011, 14.514], [9.157, 9.481, 17.32], [6.789, 1.875, 14.814], [3.124, 1.985, 11.754], [7.443, 8.554, 18.659], [7.197, 3.015, 18.564], [9.798, 7.514, 16.415], [3.912, 4.195, 13.906], [5.681, 5.893, 15.513], [2.029, 10.287, 12.968], [1.078, 6.934, 16.494], [5.349, 2.731, 20.175], [1.243, 1.891, 15.304], [2.385, 5.82, 13.741], [9.865, 8.642, 13.485], [4.229, 10.463, 14.83], [0.926, 5.021, 15.691], [2.041, 10.438, 15.155], [10.264, 9.949, 15.106], [7.073, 1.797, 16.755], [9.77, 9.784, 11.644], [0.454, 0.282, 18.162], [6.117, 10.295, 14.009]]}, "structure_after_r2SCAN": {"cell_angstrom": [10.5, 10.5, 29.0], "elements": "O Si O Si O O Si Si O Si O Si O O O O Si O O O O Si Si O O O Si O O O O O Si O O O O Si O O O O Si O O Si Si Si O O O Si O O Si O O O O O O Si Si O O O O O Si Si Si Si O O O O O Hf O Hf O Hf O O O O Hf O O O Hf O O O Hf Hf O O O O O Hf O O O Hf O O O O O Hf Hf Hf Hf Hf Hf O O Hf O O O O Hf Hf O Hf O O Hf O Hf O O O O Hf Hf Hf O O O O O O Ce Ce O O O O O O O O Ta O O Ce Ce O O Ce O Ta O O Ce", "tags": "1100011110000011101010000110011010101000100101000000110010011111111111001212111211112212122112111112212212221221121221222122121222221111221212111111111111111111111111111", "positions_angstrom": [[9.009, 3.337, 19.664], [6.377, 3.743, 10.547], [5.775, 4.204, 5.273], [0.482, 7.724, 5.916], [7.397, 4.171, 7.283], [2.841, 3.402, 9.523], [5.665, 10.407, 10.641], [4.414, 7.837, 11.476], [0.556, 1.515, 11.681], [7.151, 4.893, 5.836], [1.87, 5.605, 8.152], [2.647, 4.184, 8.162], [4.549, 8.046, 6.174], [10.038, 4.964, 7.148], [6.76, 2.645, 9.391], [6.968, 5.087, 9.869], [6.408, 6.528, 9.508], [0.224, 9.252, 5.372], [7.608, 7.618, 9.396], [6.677, 8.81, 7.287], [4.814, 3.925, 11.07], [1.114, 0.074, 5.825], [10.056, 5.0, 5.517], [2.691, 8.866, 8.078], [0.391, 0.531, 7.193], [1.934, 4.634, 11.446], [3.196, 3.543, 11.073], [0.072, 7.45, 7.492], [1.223, 1.496, 5.044], [-0.057, 5.875, 9.732], [7.607, 9.14, 13.714], [8.544, 4.627, 5.012], [3.06, 9.498, 9.517], [0.797, 4.043, 5.036], [4.867, 8.519, 16.364], [3.434, 2.932, 5.328], [6.977, 10.122, 9.725], [5.918, 7.465, 6.805], [4.088, 4.281, 7.427], [10.306, 6.548, 5.034], [3.902, 7.181, 12.82], [8.363, 1.619, 7.378], [0.286, 5.98, 8.172], [8.577, 1.632, 11.858], [2.669, 10.062, 5.878], [8.76, 3.19, 12.231], [9.507, 0.617, 8.0], [7.537, 9.067, 8.633], [5.611, 6.534, 8.098], [2.092, 7.518, 5.864], [8.942, 9.605, 8.105], [4.738, 3.371, 6.23], [5.801, 1.077, 11.704], [9.733, 1.096, 9.52], [7.131, 2.637, 7.768], [1.788, 3.089, 7.29], [0.198, 6.228, 12.342], [5.706, 2.26, 7.001], [6.842, 6.506, 5.868], [9.753, 3.942, 11.184], [4.482, 10.294, 9.521], [9.73, 0.767, 11.104], [4.463, 6.975, 16.089], [5.375, 6.821, 10.696], [9.316, 3.516, 13.686], [3.166, 8.229, 10.524], [5.334, 9.167, 11.725], [2.028, 10.57, 10.14], [2.002, 0.835, 11.588], [0.302, 5.166, 11.15], [1.808, 2.898, 5.652], [3.081, 8.616, 6.512], [1.981, 6.901, 17.862], [1.822, 9.397, 23.555], [8.332, 1.4, 17.601], [5.322, 9.395, 23.551], [1.052, 7.797, 14.274], [0.274, 7.078, 19.44], [10.275, 8.686, 18.475], [3.573, 2.998, 23.117], [0.117, 3.385, 17.552], [3.641, 1.877, 19.357], [5.6, 3.705, 16.214], [8.44, 3.669, 16.194], [3.575, 4.467, 21.726], [7.075, 4.466, 21.735], [5.341, 4.456, 18.216], [1.831, 6.954, 23.5], [1.994, 8.351, 19.854], [0.072, 4.47, 21.739], [7.072, 2.993, 23.122], [8.822, 6.212, 19.801], [5.43, 0.494, 19.874], [8.822, 6.953, 23.507], [3.533, 7.087, 19.391], [-0.087, 1.885, 19.344], [4.362, 6.193, 17.548], [2.955, 6.82, 15.488], [1.852, 5.639, 19.898], [1.826, 4.146, 23.547], [7.077, 1.741, 21.536], [5.442, 9.878, 17.738], [3.581, 6.995, 21.541], [0.065, 1.744, 21.541], [3.464, 10.685, 18.013], [5.325, 5.584, 22.023], [0.07, 9.716, 21.741], [7.076, 6.994, 21.544], [3.477, 3.554, 17.902], [3.571, 9.715, 21.734], [8.821, 4.145, 23.555], [8.742, 4.629, 18.175], [1.718, 4.435, 18.211], [3.574, 8.246, 23.128], [1.663, 9.78, 18.439], [0.072, 8.249, 23.135], [8.823, 5.586, 22.031], [5.025, 8.368, 19.163], [5.324, 1.702, 23.487], [7.073, 8.246, 23.131], [3.572, 1.74, 21.535], [8.803, 0.658, 19.947], [7.075, 9.713, 21.737], [5.324, 6.951, 23.501], [10.34, 3.546, 15.396], [0.071, 2.998, 23.125], [6.865, 10.659, 16.005], [5.324, 10.829, 22.018], [0.075, 6.996, 21.549], [8.821, 9.397, 23.559], [1.821, 10.833, 22.024], [5.32, 4.143, 23.548], [6.896, 7.26, 19.359], [1.612, 9.059, 16.47], [7.062, 5.89, 17.956], [-0.115, 5.884, 17.758], [1.821, 1.706, 23.492], [8.821, 10.833, 22.025], [7.065, 1.798, 19.462], [1.826, 5.586, 22.025], [1.713, 3.01, 19.557], [8.819, 1.702, 23.498], [1.754, 0.616, 19.936], [5.275, 5.866, 19.882], [5.69, 1.474, 17.708], [7.203, 3.74, 11.991], [5.586, 4.291, 14.121], [9.04, 9.86, 16.898], [6.653, 2.236, 14.451], [3.036, 2.091, 11.739], [7.299, 8.943, 18.242], [7.066, 3.415, 18.184], [9.618, 7.814, 15.922], [3.631, 4.305, 13.582], [5.483, 6.199, 15.093], [2.184, 10.312, 12.809], [0.914, 7.217, 16.201], [5.21, 3.103, 19.77], [1.204, 2.195, 15.101], [2.222, 6.04, 13.499], [9.597, 8.634, 13.463], [4.141, 10.888, 14.743], [0.858, 5.279, 15.385], [1.963, 10.727, 14.919], [10.085, 10.248, 14.863], [6.969, 2.214, 16.381], [9.685, 9.735, 11.572], [0.324, 0.63, 17.744], [5.978, 10.573, 13.819]]}, "run_times": ["melt and quench of 2 cells with the learned potential PET-MAD, 64 runs (169 atoms): 2,068 to 5,326 s each on 4 vCPUs (AMD EPYC, Intel Xeon).", "r²SCAN relaxation, 127 runs (169 atoms): 461 to 5,617 s each on 16 vCPUs (AMD EPYC, Intel Xeon).", "HSE06 single point, 4 runs (169 atoms): 771 to 1,297 s each on 16 vCPUs (AMD EPYC, Intel Xeon)."]}